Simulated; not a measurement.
{"formula": "GaS", "space_group": "P6_3/mmc", "property": "pair of antisites", "of": {"defect": "Ga and S on each other's sites", "ends_as": "another defect, in which an exchanged atom lies far from the site that it was given", "charge": 0}, "method": {"name": "r²SCAN+rVV10 supercell, relaxed in a fixed cell", "program": "dft", "known_error": "It wasn't checked against measurement; in seven tests a larger cell changed it by up to 0.34 eV, and may change it by more where the two atoms aren't neighbours or leave their sites."}, "notes": ["Two nearby atoms of unlike elements, from among Ga and S, were exchanged in a supercell of 72 atoms that repeats every 10.7 Å, and all atoms were relaxed in the fixed cell.", "Only the neutral defect was calculated, though in a crystal with a gap a charged one may cost less.", "The remaining notes are on the crystal's structure and ground state.", "The gap in r²SCAN+rVV10 is typically 20 to 30% too narrow, by our tests."], "caution": "Some of these results are doubtful; see the notes after them.", "values": {"energy_to_exchange_two_nearby_atoms_eV": 5.98}, "structure": {"cell": {"a": 3.579, "c": 15.566}, "sites": [["Ga", "4f", "1/3", "2/3", 0.1717], ["S", "4f", "1/3", "2/3", 0.6029]], "relaxed_in": "r²SCAN+rVV10", "starting_structure": "a measured one from the Crystallography Open Database"}, "ground_state": {"method": "r²SCAN+rVV10", "program": "dft", "energy_above_hull_meV_per_atom": 0, "magnetic_order": "none"}, "notes_on_the_results": {"notes": ["The cheapest pair that stays exchanged is Ga–S (4.07 Å), whose exchange takes 5.98 eV.", "The exchanged S ends 1.4 Å and the exchanged Ga ends 1.6 Å from the site that it was given, so the energy is that of what the swap turns into, and not of a plain pair of antisites. The distances that shorten by 0.4 Å or more, to under 3.6 Å, are 1 Ga–S from 4.58 to 2.38 Å, 1 Ga–Ga from 4.07 to 2.81 Å, 2 Ga–S from 3.58 to 2.78 Å, 1 Ga–Ga from 3.58 to 3.15 Å, 1 Ga–Ga from 4.07 to 3.16 Å, 1 Ga–S from 4.33 to 3.08 Å and 6 more, which may include new bonds. Besides, 3 S and 1 Ga move by 0.7 to 1.6 Å.", "The crystal's gap in r²SCAN+rVV10 is 1.86 eV, and the swap leaves 2.0 empty states in it, about 0.8 eV above the valence band.", "A learned potential (PET-OMat) gave DFT its first guesses. It also pushed the atoms around this pair to look for other minima, and the lowest that it reached in that way led DFT to the form that counts. Also relaxed: Ga–S (4.27 Å) from a pushed guess, 0.63 eV higher. Ga–S (2.33 Å) doesn't count, since on relaxing one of the two atoms goes back to its own site."]}, "run_times": {"this_property": ["The learned potential PET-OMat, relaxations of a supercell with an antisite pair, 2 runs (72 atoms): 24 s (1 defect position) and 73 s (2 defect positions) on 16 vCPUs (Intel Xeon).", "r²SCAN+rVV10 relaxation in a fixed cell, 6 runs (72 atoms, 2×2×2 k-mesh): from 46 s (5 steps) to 3.1 min (spin-polarised, 5 steps) on 16 vCPUs (AMD EPYC), summing to 11 min.", "r²SCAN+rVV10 single point, 9 runs (72 atoms): from 46 s to 1.7 min (both of those: 2×2×2 k-mesh, spin-polarised) on 16 vCPUs (AMD EPYC), summing to 10 min.", "r²SCAN+rVV10 single point, 2 runs (8 atoms): 5 s (72 k-points) and 8 s (162 k-points) on 4 vCPUs (AMD EPYC).", "Together these used 6.0 vCPU-hours.", "Its runs, timed or not, include those on the perfect crystal."]}}